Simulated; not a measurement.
{"material": "monolayer WS₂ on Cr(110)", "family": "contacts to monolayer semiconductors", "design": {"channel": "WS2", "contact": "Cr", "face": null}, "system": "monolayer WS₂ on Cr(110)", "channel": "WS₂", "contact": "Cr", "contact_structure": "bcc", "contact_face": "(110)", "method": "One unstrained sheet on a slab of the contact, relaxed in r²SCAN+rVV10 by our DFT code, with 0.1 eV of Gaussian smearing, from a structure that the learned potential PET-MAD had chosen and relaxed. The free sheet's HSE06 band edges, with spin–orbit shifts from r²SCAN in VASP, are placed by the electrostatic potential at the sheet's innermost atoms. The values are the cells' weighted mean.", "check_against_measurements": {"summary": "Against published spectra of 18 monolayers on clean conductors (such as those of Bruix et al.), hole barriers were 0.20 eV off (root mean square, and 0.64 at worst), and the change from one channel to another 0.13 eV off, while three monolayer transistors' electron barriers (Xing et al. and Liu et al.) were 0.16 to 0.63 eV under the calculated ones. The change from one contact to another is much less sure: in those spectra it was 0.23 eV off, no better than predicting no change (0.20), and in devices, mostly of thicker flakes that were calculated as one sheet, it was 0.34 eV off against 0.42, a gain that rests on one laboratory's series, with only 5 of 14 large calculated changes measured at half their size or more. One more measured contact gave no result, as its relaxation didn't settle. A later comparison, with one spectrum each of MoSSe, WSSe, PtTe₂, phosphorene, arsenene and PbI₂ (such as that of Sakano et al.), was worse: their hole barriers were 0.38 eV off (0.73 for phosphorene), and a change of channel 0.41 eV, against 0.73 for predicting none. Beyond those, only the dichalcogenides of Mo and W, PtSe₂, InSe and GaSe were compared. The other properties, the metallic compounds and most of the other contacts weren't.", "properties": {"electron barrier": {"bar": "missed, with an error of 0.23 eV in a change of contact in spectra, against 0.20 for predicting no change, though it met the bar in devices and, over all the spectra, for a change of channel", "least_change_taken_as_resolved": "0.45 eV"}, "hole barrier": {"bar": "missed, with an error of 0.23 eV in a change of contact in spectra, against 0.20 for predicting no change, though it met the bar in devices and, over all the spectra, for a change of channel", "least_change_taken_as_resolved": "0.45 eV"}}, "failed": {"a barrier's change between two contacts, against spectra": "an error in a change of 0.23 eV, against a bar of 0.40 and 0.20 for predicting no change, though it beat that against devices"}}, "limits": "This is an ideal, clean and static contact to an undoped sheet, unlike a metal that is evaporated straight onto one. The free sheet's edges are moved rigidly, which leaves out the contact's screening of the gap and the mixing of their states. Barriers read from transistors can be far lower. Only pure Fe, Co and Ni have spin, and no charge density wave is looked for. The sheet can shift one thin slab's work function by up to about 0.3 eV.", "caution": "Some of these results are doubtful; see the notes after them.", "definitions": "The electron barrier is the sheet's conduction edge less the Fermi level, and the hole barrier the Fermi level less its valence edge. The spacing is between the two facing planes of atoms. The work of separation parts the two without letting either relax.", "free_sheet": {"structure": "2H", "lattice_A": [3.17, 3.17], "ionisation_energy_eV": 5.89, "electron_affinity_eV": 3.823}, "values": {"electron_barrier_eV": 0.838, "hole_barrier_eV": 1.228, "work_function_of_slab_underside_eV": 5.121, "vacuum_level_change_on_adding_sheet_eV": -0.556, "rigid_work_of_separation_J_per_m2": 1.682, "spacing_between_outer_planes_A": 2.162}, "cells": [{"contact_thickness": "5 planes", "contact_strains": [-0.0076, -0.0276], "area_A2": 43.5, "weight": 0.5, "values": {"electron_barrier_eV": 0.841, "hole_barrier_eV": 1.226, "work_function_of_slab_underside_eV": 5.112, "vacuum_level_change_on_adding_sheet_eV": -0.548, "rigid_work_of_separation_J_per_m2": 1.688, "spacing_between_outer_planes_A": 2.159}, "largest_force_eV_per_A": 0.036, "structure_from_learned_potential": {"cell_A": [[0.0, 5.49, 0.0], [-7.924, -2.745, 0.0], [0.0, 0.0, 27.365]], "symbols": ["W", "S", "S", "W", "S", "S", "W", "S", "S", "W", "S", "S", "W", "S", "S", "Cr", "Cr", "Cr", "Cr", "Cr", "Cr", "Cr", "Cr", "Cr", "Cr", "Cr", "Cr", "Cr", "Cr", "Cr", "Cr", "Cr", "Cr", "Cr", "Cr", "Cr", "Cr", "Cr", "Cr", "Cr", "Cr", "Cr", "Cr", "Cr", "Cr", "Cr", "Cr", "Cr", "Cr", "Cr", "Cr", "Cr", "Cr", "Cr", "Cr"], "positions_A": [[-6.696, 4.115, 18.8], [-6.705, 5.938, 20.363], [-6.763, 5.948, 17.173], [-3.549, 4.128, 18.836], [-3.54, 5.972, 20.356], [-3.584, 5.914, 17.219], [-5.142, 6.861, 18.805], [-5.136, 8.685, 20.365], [-5.071, 8.688, 17.175], [-0.368, 4.127, 18.833], [-0.375, 5.971, 20.352], [-0.338, 5.915, 17.218], [-1.96, 6.872, 18.769], [-1.957, 8.682, 20.363], [-1.958, 8.763, 17.205], [-5.914, -1.427, 14.983], [-3.926, 0.044, 14.983], [-5.973, 1.316, 14.984], [-0.032, 0.046, 14.984], [-1.98, 1.32, 14.986], [-3.996, 2.769, 14.97], [0.032, 2.77, 14.965], [-1.979, 4.025, 14.991], [-5.943, 2.745, 13.015], [-3.962, -1.372, 13.015], [-5.943, 0.0, 13.015], [-7.924, 1.372, 13.015], [-1.981, 0.0, 13.015], [-3.962, 1.372, 13.015], [0.0, 1.372, 13.015], [-1.981, 2.745, 13.015], [-5.943, 1.372, 10.97], [-3.962, 2.745, 10.97], [-5.943, -1.372, 10.97], [-7.924, 0.0, 10.97], [-1.981, 4.117, 10.97], [-3.962, 0.0, 10.97], [-7.924, 2.745, 10.97], [-1.981, 1.372, 10.97], [-5.943, 0.0, 8.95], [-3.962, 1.372, 8.95], [-5.943, 2.745, 8.95], [-7.924, -1.372, 8.95], [-1.981, 2.745, 8.95], [-3.962, 4.117, 8.95], [-7.924, 1.372, 8.95], [-1.981, 0.0, 8.95], [-5.943, -1.372, 7.0], [-3.962, 0.0, 7.0], [-5.943, 1.372, 7.0], [-7.924, -2.745, 7.0], [-1.981, 1.372, 7.0], [-3.962, 2.745, 7.0], [-7.924, 0.0, 7.0], [-1.981, 4.117, 7.0]]}, "structure_after_dft": {"cell_A": [[0.0, 5.49, 0.0], [-7.924, -2.745, 0.0], [0.0, 0.0, 27.365]], "symbols": ["W", "S", "S", "W", "S", "S", "W", "S", "S", "W", "S", "S", "W", "S", "S", "Cr", "Cr", "Cr", "Cr", "Cr", "Cr", "Cr", "Cr", "Cr", "Cr", "Cr", "Cr", "Cr", "Cr", "Cr", "Cr", "Cr", "Cr", "Cr", "Cr", "Cr", "Cr", "Cr", "Cr", "Cr", "Cr", "Cr", "Cr", "Cr", "Cr", "Cr", "Cr", "Cr", "Cr", "Cr", "Cr", "Cr", "Cr", "Cr", "Cr"], "positions_A": [[-6.696, 4.008, 18.745], [-6.691, 5.829, 20.319], [-6.789, 5.841, 17.118], [-3.541, 4.032, 18.82], [-3.531, 5.885, 20.321], [-3.565, 5.806, 17.19], [-5.13, 6.753, 18.754], [-5.139, 8.578, 20.321], [-5.034, 8.577, 17.127], [-0.363, 4.03, 18.817], [-0.37, 5.884, 20.316], [-0.344, 5.805, 17.19], [-1.953, 6.776, 18.719], [-1.951, 8.578, 20.335], [-1.954, 8.675, 17.152], [-5.945, -1.387, 14.998], [-3.932, 0.048, 14.979], [-5.942, 1.351, 14.997], [-0.028, 0.048, 14.976], [-1.977, 1.349, 14.995], [-4.006, 2.793, 15.004], [0.038, 2.793, 15.0], [-1.981, 4.02, 15.021], [-5.943, 2.745, 13.018], [-3.962, -1.372, 13.018], [-5.943, 0.0, 13.018], [-7.924, 1.372, 13.018], [-1.981, 0.0, 13.018], [-3.962, 1.372, 13.018], [0.0, 1.372, 13.018], [-1.981, 2.745, 13.018], [-5.943, 1.372, 10.995], [-3.962, 2.745, 10.995], [-5.943, -1.372, 10.995], [-7.924, 0.0, 10.995], [-1.981, 4.117, 10.995], [-3.962, 0.0, 10.995], [-7.924, 2.745, 10.995], [-1.981, 1.372, 10.995], [-5.943, 0.0, 8.964], [-3.962, 1.372, 8.964], [-5.943, 2.745, 8.964], [-7.924, -1.372, 8.964], [-1.981, 2.745, 8.964], [-3.962, 4.117, 8.964], [-7.924, 1.372, 8.964], [-1.981, 0.0, 8.964], [-5.943, -1.372, 7.013], [-3.962, 0.0, 7.013], [-5.943, 1.372, 7.013], [-7.924, -2.745, 7.013], [-1.981, 1.372, 7.013], [-3.962, 2.745, 7.013], [-7.924, 0.0, 7.013], [-1.981, 4.117, 7.013]]}}, {"contact_thickness": "6 planes", "contact_strains": [-0.0076, -0.0276], "area_A2": 43.5, "weight": 0.5, "values": {"electron_barrier_eV": 0.836, "hole_barrier_eV": 1.23, "work_function_of_slab_underside_eV": 5.129, "vacuum_level_change_on_adding_sheet_eV": -0.564, "rigid_work_of_separation_J_per_m2": 1.677, "spacing_between_outer_planes_A": 2.165}, "largest_force_eV_per_A": 0.037, "structure_from_learned_potential": {"cell_A": [[0.0, 5.49, 0.0], [-7.924, -2.745, 0.0], [0.0, 0.0, 29.39]], "symbols": ["W", "S", "S", "W", "S", "S", "W", "S", "S", "W", "S", "S", "W", "S", "S", "Cr", "Cr", "Cr", "Cr", "Cr", "Cr", "Cr", "Cr", "Cr", "Cr", "Cr", "Cr", "Cr", "Cr", "Cr", "Cr", "Cr", "Cr", "Cr", "Cr", "Cr", "Cr", "Cr", "Cr", "Cr", "Cr", "Cr", "Cr", "Cr", "Cr", "Cr", "Cr", "Cr", "Cr", "Cr", "Cr", "Cr", "Cr", "Cr", "Cr", "Cr", "Cr", "Cr", "Cr", "Cr", "Cr", "Cr", "Cr"], "positions_A": [[-14.242, 2.755, 20.859], [-14.249, 4.6, 22.378], [-14.212, 4.543, 19.244], [-11.092, 2.744, 20.83], [-11.086, 4.568, 22.39], [-11.022, 4.572, 19.2], [-12.647, 5.488, 20.826], [-12.655, 7.311, 22.389], [-12.714, 7.32, 19.2], [-7.909, 2.754, 20.794], [-7.908, 4.565, 22.388], [-7.908, 4.646, 19.231], [-9.499, 5.501, 20.86], [-9.49, 7.345, 22.381], [-9.533, 7.287, 19.244], [-5.91, -1.348, 16.992], [-3.991, -0.056, 17.01], [-5.975, 1.418, 17.01], [0.001, -0.052, 17.012], [-2.014, 1.397, 16.995], [-3.933, 2.69, 17.008], [0.001, 2.654, 17.017], [-1.946, 4.161, 17.009], [-5.943, 2.745, 15.042], [-3.962, -1.372, 15.042], [-5.943, 0.0, 15.042], [-7.924, 1.372, 15.042], [-1.981, 0.0, 15.042], [-3.962, 1.372, 15.042], [0.0, 1.372, 15.042], [-1.981, 2.745, 15.042], [-5.943, 1.372, 13.0], [-3.962, 2.745, 13.0], [-5.943, -1.372, 13.0], [-7.924, 0.0, 13.0], [-1.981, 4.117, 13.0], [-3.962, 0.0, 13.0], [-7.924, 2.745, 13.0], [-1.981, 1.372, 13.0], [-5.943, 0.0, 10.972], [-3.962, 1.372, 10.972], [-5.943, 2.745, 10.972], [-7.924, -1.372, 10.972], [-1.981, 2.745, 10.972], [-3.962, 4.117, 10.972], [-7.924, 1.372, 10.972], [-1.981, 0.0, 10.972], [-5.943, -1.372, 8.949], [-3.962, 0.0, 8.949], [-5.943, 1.372, 8.949], [-7.924, -2.745, 8.949], [-1.981, 1.372, 8.949], [-3.962, 2.745, 8.949], [-7.924, 0.0, 8.949], [-1.981, 4.117, 8.949], [-5.943, 2.745, 7.0], [-3.962, -1.372, 7.0], [-5.943, 0.0, 7.0], [-7.924, 1.372, 7.0], [-1.981, 0.0, 7.0], [-3.962, 1.372, 7.0], [-7.924, -1.372, 7.0], [-1.981, 2.745, 7.0]]}, "structure_after_dft": {"cell_A": [[0.0, 5.49, 0.0], [-7.924, -2.745, 0.0], [0.0, 0.0, 29.39]], "symbols": ["W", "S", "S", "W", "S", "S", "W", "S", "S", "W", "S", "S", "W", "S", "S", "Cr", "Cr", "Cr", "Cr", "Cr", "Cr", "Cr", "Cr", "Cr", "Cr", "Cr", "Cr", "Cr", "Cr", "Cr", "Cr", "Cr", "Cr", "Cr", "Cr", "Cr", "Cr", "Cr", "Cr", "Cr", "Cr", "Cr", "Cr", "Cr", "Cr", "Cr", "Cr", "Cr", "Cr", "Cr", "Cr", "Cr", "Cr", "Cr", "Cr", "Cr", "Cr", "Cr", "Cr", "Cr", "Cr", "Cr", "Cr"], "positions_A": [[-14.237, 2.658, 20.844], [-14.244, 4.514, 22.342], [-14.217, 4.435, 19.216], [-11.082, 2.638, 20.779], [-11.089, 4.461, 22.348], [-10.986, 4.464, 19.153], [-12.644, 5.384, 20.772], [-12.641, 7.203, 22.347], [-12.74, 7.217, 19.146], [-7.903, 2.662, 20.746], [-7.902, 4.462, 22.363], [-7.904, 4.559, 19.182], [-9.492, 5.405, 20.847], [-9.481, 7.259, 22.346], [-9.515, 7.181, 19.216], [-5.905, -1.328, 17.024], [-3.959, -0.025, 17.015], [-5.975, 1.418, 17.001], [0.005, -0.022, 17.011], [-2.026, 1.416, 17.027], [-3.964, 2.726, 17.014], [-0.001, 2.644, 17.046], [-1.949, 4.163, 17.003], [-5.943, 2.745, 15.04], [-3.962, -1.372, 15.04], [-5.943, 0.0, 15.04], [-7.924, 1.372, 15.04], [-1.981, 0.0, 15.04], [-3.962, 1.372, 15.04], [0.0, 1.372, 15.04], [-1.981, 2.745, 15.04], [-5.943, 1.372, 13.015], [-3.962, 2.745, 13.015], [-5.943, -1.372, 13.015], [-7.924, 0.0, 13.015], [-1.981, 4.117, 13.015], [-3.962, 0.0, 13.015], [-7.924, 2.745, 13.015], [-1.981, 1.372, 13.015], [-5.943, 0.0, 10.993], [-3.962, 1.372, 10.993], [-5.943, 2.745, 10.993], [-7.924, -1.372, 10.993], [-1.981, 2.745, 10.993], [-3.962, 4.117, 10.993], [-7.924, 1.372, 10.993], [-1.981, 0.0, 10.993], [-5.943, -1.372, 8.962], [-3.962, 0.0, 8.962], [-5.943, 1.372, 8.962], [-7.924, -2.745, 8.962], [-1.981, 1.372, 8.962], [-3.962, 2.745, 8.962], [-7.924, 0.0, 8.962], [-1.981, 4.117, 8.962], [-5.943, 2.745, 7.013], [-3.962, -1.372, 7.013], [-5.943, 0.0, 7.013], [-7.924, 1.372, 7.013], [-1.981, 0.0, 7.013], [-3.962, 1.372, 7.013], [-7.924, -1.372, 7.013], [-1.981, 2.745, 7.013]]}}], "notes_on_the_results": {"notes": ["the sheet is chemically bound, by over 1 J/m², so mixed states may lie in its gap, and the barriers only say where the free sheet's edges would lie"]}, "run_times": ["starting structure from the learned potential PET-MAD, 2 runs (55 to 63 atoms): 34 to 54 s each on 16 vCPUs (AMD EPYC, Intel Xeon).", "r²SCAN+rVV10 relaxation in our DFT code, 2 runs (55 to 63 atoms): 248 to 261 s each on 16 vCPUs (AMD EPYC, Intel Xeon).", "r²SCAN+rVV10 single point in our DFT code, 2 runs (55 to 63 atoms): 211 to 318 s each on 16 vCPUs (AMD EPYC, Intel Xeon).", "r²SCAN+rVV10 single points on the whole and its two parts in our DFT code, 2 runs (55 to 63 atoms): 123 to 214 s each on 16 vCPUs (AMD EPYC, Intel Xeon)."]}